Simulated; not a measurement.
{"formula": "Sc2(SO4)3", "space_group": "R-3c", "property": "relaxed structure and formation energy", "method": {"name": "r²SCAN", "program": "dft", "known_error": "On oxides and halides in our tests, it missed measured formation enthalpies by 0.07 eV per atom and volumes by 1% on average. Its competing phases and elements may have used any of our builds. Put on one zero, their energies agreed within 0.13 meV per atom in nine of ten, but about one magnetic run in fifty ended in another state."}, "notes": ["A learned potential took the relaxation's first steps, and DFT finished it. No distortion of lower symmetry was looked for, except any that an order of spins or orbitals brings, so the crystal may be unstable against one.", "The hull is built from a list of measured and predicted phases of these elements, in the same method. Most of those were relaxed by a learned potential and then loosely by DFT, which in a few left the potential's cell as it was.", "In our tests the cohesive energies of 22 transition metals missed by 0.4 eV per atom on average, and a compound carries its elements' errors in proportion.", "A label such as O1 counts that element's sites, in the structure's order.", "Our list of phases has no other structure of this formula, so none was compared.", "The gap in r²SCAN is typically 20 to 30% too narrow, by our tests."], "values": {"formation_energy_eV_per_atom": -2.247, "energy_above_hull_meV_per_atom": 0, "cohesive_energy_eV_per_atom": 5.25, "band_gap_eV": 5.06, "gap_is_direct": false, "least_direct_gap_eV": 5.11, "density_g_per_cm3": 2.49, "volume_Å3_per_atom": 14.85, "magnetic_order": "none", "dimensions_of_bonding": 3, "is_polar": false, "nearest_neighbours_Å": {"S–O": 1.47, "Sc–O": 2.07}, "neighbours": {"Sc": "6 O (3 at 2.07 and 3 at 2.08 Å) [ScO₆ octahedron]", "S": "4 O at 1.47 Å", "O1": "1 S at 1.47 Å and 1 Sc at 2.07 Å (S–O–Sc 152°)", "O2": "1 S at 1.47 Å and 1 Sc at 2.08 Å (S–O–Sc 156°)"}, "lowest_mixture_of_other_formulas": [{"formula": "SO3", "space_group": "P2_1/c", "share_of_atoms": 0.706, "formation_energy_eV_per_atom": -1.117, "structure_is_from": "the Materials Project"}, {"formula": "Sc2O3", "space_group": "Ia-3", "share_of_atoms": 0.294, "formation_energy_eV_per_atom": -3.857, "structure_is_from": "the Materials Project"}], "energy_above_that_mixture_meV_per_atom": -324}, "measured": ["Measured at an unlisted temperature: a = 8.707 Å and c = 22.470 Å (Wickleder, Zeitschrift für anorganische und allgemeine Chemie, 2000; COD 6000108). The relaxed volume is 2.7% larger. In the measured cell, the relaxed fractional coordinates put every atom within 0.02 Å of its measured place.", "Measured on Sc2(SO4)3 (rhombohedral, R-3): density 2.565 g/cm³ (powder, X-ray).", "Measured on Sc2(SO4)3 (R-3): density 2.579 g/cm³.", "Measured on Sc2(SO4)3 (R-3): density 2.58 g/cm³ (293 K).", "Measured on Sc2(SO4)3 (R-3): formation enthalpy -881 kcal/mol (298 K, solution calorimetry).", "Measured: volume 14.46 Å³/atom (diffraction)."], "structure": {"cell": {"a": 8.791, "c": 22.628}, "sites": [["Sc", "12c", 0, 0, 0.1438], ["S", "18e", 0.2865, 0, 0.25], ["O", "36f", 0.0284, 0.206, 0.9084], ["O", "36f", 0.0286, 0.2055, 0.1974]], "relaxed_in": "r²SCAN", "before_relaxation": {"source": "a measured one from the Crystallography Open Database", "space_group": "R-3c", "cell": {"a": 8.707, "c": 22.47}, "sites": [["Sc", "12c", 0, 0, 0.1445], ["S", "18e", 0.2869, 0, 0.25], ["O", "36f", 0.0276, 0.206, 0.908], ["O", "36f", 0.0301, 0.2068, 0.1979]]}}, "notes_on_the_results": {"notes": ["Through its 6 O, Sc shares corners with 6 S. Through its 4 O, S shares corners with 4 Sc.", "The formation energy is relative to hcp Sc (ferromagnetic in r²SCAN, unlike the real metal; the moments lower that metal by about 40 meV per Sc atom), orthorhombic S₈ and O₂ molecules.", "The relaxed crystal is itself among the listed phases, one from the Materials Project, and the Materials Project or the COD lists a sample in its space group.", "No moments survive from a start with parallel spins.", "The band gap is indirect, from Γ to a point near k = (0.2, 0.2, 0). At their nearest, the two edges' k-points lie 0.29 Å⁻¹ apart. The least direct gap lies at Γ. Here k is in the reciprocal axes of the conventional cell."]}, "run_times": {"relaxation_and_ground_state": ["The learned potential PET-MAD, first guess at the structure, which DFT may not use (34 atoms): 14 s on 4 vCPUs (AMD EPYC).", "r²SCAN single point (34 atoms, 25 k-points, spin-polarised): 19 s on 4 vCPUs (AMD EPYC).", "r²SCAN single point (34 atoms, 108 k-points): 12 s on 16 vCPUs (AMD EPYC).", "r²SCAN relaxation (34 atoms, 25 k-points, 5 steps): 9 s on 16 vCPUs (AMD EPYC).", "r²SCAN single point with band energies, 2 runs (34 atoms, 25 k-points): 8 s (bands at 11 k-points) and 10 s (bands at 36 k-points) on 16 vCPUs (AMD EPYC).", "Together these used 13 vCPU-minutes."]}}